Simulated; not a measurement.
{"formula": "Zn2Ga6Sn", "space_group": "C2/m", "property": "electric field gradients and quadrupole couplings", "method": {"name": "r²SCAN", "program": "dft", "known_error": "In our tests on 74 crystals, 83 quadrupole couplings of various elements lay typically 10% from the measured ones, and within 25% four times in five, though small ones can be far off."}, "notes": ["The gradients are for atoms at rest. Vzz is the tensor's principal value of largest size. A coupling is the size of eQVzz/h, for the isotope's tabulated quadrupole moment Q (Stone, IAEA, INDC(NDS)-0833, 2021). A site's number counts its element's sites in the structure's order.", "Spin–orbit coupling is left out, which can move the gradients at and beside Sn. In our tests it moved some heavy elements' by next to nothing, and Bi's in Bi₂Se₃ by over half.", "The remaining notes are on the crystal's structure and ground state.", "r²SCAN puts grey tin, the reference for Sn, about 0.1 eV per atom too far below white tin, the metal (against the real difference in Mehl et al., arXiv:2010.07168). So a metal's formation energy can be about 0.1 eV too high for each Sn atom, as our fit to measured intermetallics also finds, with a wide scatter. That changes its energy above the hull only where elemental Sn is a competing phase."], "caution": "Some of these results are doubtful; see the notes after them.", "structure": {"cell": {"a": 4.218, "b": 12.578, "c": 6.494, "beta": 104.21}, "sites": [["Zn", "4g", 0, 0.1796, 0], ["Ga", "4i", 0.3072, 0, 0.134], ["Ga", "8j", 0.0736, 0.3203, 0.3151], ["Sn", "2c", 0, 0, 0.5]], "relaxed_in": "r²SCAN", "starting_structure": "a calculated one from the Alexandria database"}, "values": {"sites": {"Zn": {"Vzz_1e21_V_per_m2": 2.91, "asymmetry": 0.19, "isotope": "67Zn", "quadrupole_coupling_size_MHz": 8.58, "highest_NQR_line_MHz": 2.56}, "Ga1": {"Vzz_1e21_V_per_m2": -3.14, "asymmetry": 0.83, "Vzz_axis": "along b", "isotope": "69Ga", "quadrupole_coupling_size_MHz": 13.0, "highest_NQR_line_MHz": 7.2}, "Ga2": {"Vzz_1e21_V_per_m2": 1.71, "asymmetry": 0.95, "Vzz_axis": "at 89° to its shortest bond (to Ga)", "isotope": "69Ga", "quadrupole_coupling_size_MHz": 7.08, "highest_NQR_line_MHz": 4.04}, "Sn": {"Vzz_1e21_V_per_m2": 8.93, "asymmetry": 0.22}}}, "ground_state": {"method": "r²SCAN", "program": "dft", "energy_above_hull_meV_per_atom": 85, "magnetic_order": "none"}, "notes_on_the_results": {"notes": ["By Löwdin's projections, Ga1's p orbital along the axis of Vzz holds 0.85 electrons, and the two across it 0.70 each on average; Ga2's p orbital along the axis of Vzz holds 0.69 electrons, and the two across it 0.74 each on average. These counts move charge from anions to cations, so they compare only between sites with like neighbours, and to about 0.03 electron. In our tests an imbalance of under 0.2 electron followed the gradient poorly.", "At Zn and Sn, a coarser mesh of k-points may change the gradient by up to a quarter, or by 0.04 × 10²¹ V/m² where it is small.", "Where the asymmetry is near 1, Vzz's sign and axis say little."]}, "run_times": {"this_property": ["r²SCAN single point with electric field gradients, 2 runs (9 atoms): 23 s (1,176 k-points) and 44 s (2,430 k-points) on 16 vCPUs (AMD EPYC).", "r²SCAN single point (9 atoms, 560 k-points): 20 s on 16 vCPUs (AMD EPYC).", "Together these used 23 vCPU-minutes."]}}